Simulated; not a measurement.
{"formula": "Hf2Pd3In", "space_group": "Cmmm", "property": "relaxed structure and formation energy", "method": {"name": "r²SCAN", "program": "dft", "known_error": "On alloys and other crystals with few anions or none in our tests, it missed measured formation enthalpies by 0.05 eV per atom and volumes by 1.5% on average. Its competing phases and elements may have used any of our builds. Put on one zero, their energies agreed within 0.13 meV per atom in nine of ten, but about one magnetic run in fifty ended in another state."}, "notes": ["A learned potential took the relaxation's first steps, and DFT finished it. No distortion of lower symmetry was looked for, except any that an order of spins or orbitals brings, so the crystal may be unstable against one.", "The values with spin–orbit coupling rest on a further run, with no atom moved. All the others leave it out.", "The hull is built from a list of measured and predicted phases of these elements, in the same method. Most of those were relaxed by a learned potential and then loosely by DFT, which in a few left the potential's cell as it was.", "In our tests the cohesive energies of 22 transition metals missed by 0.4 eV per atom on average, and a compound carries its elements' errors in proportion.", "The states at the Fermi level are averaged over about 0.1 eV.", "A label such as Pd1 counts that element's sites, in the structure's order.", "The formation energy is relative to hcp Hf, fcc Pd (ferromagnetic in r²SCAN, unlike the real metal; the moments lower that metal by about 10 meV per Pd atom) and tetragonal In.", "Our list of phases has no other structure of this formula, so none was compared."], "structure": {"cell": {"a": 4.593, "b": 14.002, "c": 3.383}, "sites": [["Hf", "4i", 0, 0.3384, 0], ["Pd", "2c", 0.5, 0, 0.5], ["Pd", "4j", 0, 0.1842, 0.5], ["In", "2a", 0, 0, 0]], "relaxed_in": "r²SCAN", "before_relaxation": {"source": "a calculated one from the Alexandria database", "space_group": "Cmmm", "cell": {"a": 4.635, "b": 14.136, "c": 3.382}, "sites": [["Hf", "4i", 0, 0.3385, 0], ["Pd", "2c", 0.5, 0, 0.5], ["Pd", "4j", 0, 0.1848, 0.5], ["In", "2a", 0, 0, 0]]}}, "values": {"formation_energy_eV_per_atom": -0.64, "energy_above_hull_meV_per_atom": 99, "cohesive_energy_eV_per_atom": 5.21, "band_gap_eV": 0.0, "states_at_fermi_level_per_eV_per_atom": 0.42, "unenhanced_sommerfeld_coefficient_mJ_per_K2_per_mol_of_atoms": 1.0, "density_g_per_cm3": 12.08, "volume_Å3_per_atom": 18.13, "magnetic_order": "none", "formation_energy_with_spin_orbit_eV_per_atom": -0.641, "band_gap_with_spin_orbit_eV": 0.0, "states_at_fermi_level_with_spin_orbit_per_eV_per_atom": 0.43, "dimensions_of_bonding": 3, "is_polar": false, "nearest_neighbours_Å": {"Hf–Pd": 2.74, "Pd–In": 2.85}, "neighbours": {"Hf": "8 Pd (2 at 2.74, 2 at 2.83 and 4 at 2.87 Å), 2 In at 3.22 Å and 4 Hf at 3.38 Å", "Pd1": "4 Hf at 2.83 Å and 4 In at 2.85 Å", "Pd2": "6 Hf (2 at 2.74 and 4 at 2.87 Å), 2 Pd at 2.94 Å and 2 In at 3.08 Å", "In": "8 Pd (4 at 2.85 and 4 at 3.08 Å), 4 Hf at 3.22 Å and 2 In at 3.38 Å"}, "lowest_mixture_of_other_formulas": [{"formula": "Hf2Pd2In", "space_group": "P4_2/mnm", "share_of_atoms": 0.556, "formation_energy_eV_per_atom": -0.685, "structure_is_from": "the Materials Project"}, {"formula": "HfPd3", "space_group": "P6_3/mmc", "share_of_atoms": 0.222, "formation_energy_eV_per_atom": -0.881, "structure_is_from": "the Materials Project"}, {"formula": "Pd2HfIn", "space_group": "Fm-3m", "share_of_atoms": 0.222, "formation_energy_eV_per_atom": -0.733, "structure_is_from": "the Materials Project"}], "energy_above_that_mixture_meV_per_atom": 99}, "notes_on_the_results": {"notes": ["No lower state came from starting with parallel or opposed spins."]}, "run_times": {"relaxation_and_ground_state": ["The learned potential PET-MAD, first guess at the structure, which DFT may not use (6 atoms): 13 s on 4 vCPUs (Intel Xeon).", "r²SCAN single point, 10 runs: from 13 s (6 atoms, 80 k-points, spin-polarised) to 67 s (12 atoms, 144 k-points, spin-polarised, light settings) on 4 vCPUs (Intel Xeon), summing to 4.8 min.", "r²SCAN single point (12 atoms, 144 k-points, spin-polarised, light settings): 15 s on 16 vCPUs (Intel Xeon).", "r²SCAN relaxation (6 atoms, 336 k-points, 6 steps): 33 s on 4 vCPUs (Intel Xeon).", "r²SCAN single point with band energies (6 atoms, 384 k-points, bands at 318 k-points): 11 s on 16 vCPUs (Intel Xeon).", "r²SCAN single point with density of states (6 atoms, 243 k-points, 1,944-point k-mesh for the density of states): 25 s on 4 vCPUs (Intel Xeon).", "r²SCAN+SOC single point with density of states (6 atoms, 243 k-points, 1,944-point k-mesh for the density of states): 15 s on 16 vCPUs (AMD EPYC).", "Together these used 35 vCPU-minutes."]}}